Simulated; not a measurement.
{"formula": "Cs4NaAg3F12", "space_group": "I4/mmm", "property": "effective masses", "method": {"name": "r²SCAN without spin–orbit coupling or phonons, as the bare bands' conductivity masses, averaged over each edge's carriers at 300 K", "program": "The DFT code and BoltzTraP2 26.3.1", "known_error": "We have no test on magnets, whose masses depend strongly on the functional."}, "notes": ["A carrier's mass is the harmonic mean over directions.", "The distance to the next band is the least at one k-point, among the states within 0.1 eV of the edge.", "The moments are held in their order, which a real crystal may have lost at 300 K. Another order, even of nearly the same energy, can halve or double a heavy mass.", "Values are capped at 50 mₑ. A heavier mass is only rough, and the interpolation's noise can make it far too light.", "The calculated cell is nearly 8 copies of a smaller one. That folds the bands, so the next band can be the same one, brought from another wavevector.", "The remaining notes are on the crystal's structure and ground state.", "r²SCAN can choose the wrong magnetic order, or give one to a crystal that really has none."], "caution": "Some of these results are doubtful; see the notes after them.", "structure": {"cell": {"a": 8.987, "c": 8.669}, "sites": [["Cs", "8f", 0.25, 0.25, 0.25], ["Na", "2a", 0, 0, 0], ["Ag", "2b", 0, 0, 0.5], ["Ag", "4c", 0, 0.5, 0], ["F", "4d", 0, 0.5, 0.25], ["F", "4e", 0, 0, 0.2587], ["F", "8i", 0.2689, 0, 0], ["F", "8j", 0.2637, 0.5, 0]], "relaxed_in": "r²SCAN", "starting_structure": "a calculated one from the Alexandria database"}, "values": {"electron_mass_mₑ": 1.5, "electron_masses_by_direction_mₑ": {"in the ab plane": 5.3, "along c": 0.6}, "electron_density_of_states_mass_mₑ": 3.8, "effective_density_of_conduction_states_at_300_K_per_cm3": 1.9e+20, "distance_to_the_next_conduction_band_of_its_spin_eV": 0.0, "hole_mass_mₑ": 1.6, "hole_masses_by_direction_mₑ": {"in the ab plane": 1.1, "along c": "over 50"}, "hole_density_of_states_mass_mₑ": 2.7, "effective_density_of_valence_states_at_300_K_per_cm3": 1.1e+20, "distance_to_the_next_valence_band_of_its_spin_eV": 0.24}, "ground_state": {"method": "r²SCAN", "program": "dft", "energy_above_hull_meV_per_atom": 0, "magnetic_order": "antiferromagnetic"}, "notes_on_the_results": {"notes": ["Holes: 1.08 mₑ in the ab plane and 660 along c, with a harmonic mean of 1.61. Their density-of-states mass, with all bands and valleys, is 2.71 mₑ. At the edge's own wavevector, the next band of its spin lies 0.29 eV lower. Among the states within 0.1 eV of the edge, that vertical distance falls to about 0.24 eV.", "The gap of these bands, 0.44 eV, is well under HSE06's, 1.55, so their edges may be other states than the real ones, or have other shapes.", "The remaining notes are on the crystal's structure and ground state.", "The crystal's relaxation began in space group Im-3m with 20 atoms in the primitive cell, and didn't keep that symmetry.", "Against the structure on which the magnetic orders were first compared, the lowest one's relaxation strains the crystal by up to 2.1% and shifts atoms by up to 0.12 Å.", "Without a U, the gap in r²SCAN of a compound with moments on an open d shell can be several times too narrow."]}, "run_times": {"this_property": ["r²SCAN single point with band energies, 8 runs (40 atoms, 54 k-points, spin-polarised): from 1.7 min (bands at 18 k-points) to 6.5 min (bands at 119 k-points) on 16 vCPUs (Intel Xeon), summing to 34 min.", "BoltzTraP2, band interpolation and Boltzmann transport (40 atoms, 14 bands, 363 irreducible k-points): 3 s on 4 vCPUs (AMD EPYC).", "Together these used 9.2 vCPU-hours."]}}